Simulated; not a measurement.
{"property": "capture of carriers at a defect's level", "host": "α-Al₂O₃", "formula": "Al2O3", "space_group": "R-3c", "defect": "C on a site of O next to Zr on a site of Al", "symbol": "C_O–Zr_Al", "level": "(+3/+2)", "method": "Every value is calculated by DFT, and not measured, in our plane-wave PAW DFT code. Each is under its method's name: the screened hybrid HSE06; DD-r²SCAN, which is r²SCAN with a share of 1/ε∞ = 0.322 of unscreened exact exchange; the middle-range hybrid HISS; or plain r²SCAN, whose gap is too narrow. The cell has 190 sites, on r²SCAN's lattice, with one mean-value k-point and smooth cutoffs centred on 510 eV (HSE06 and HISS) and 540 eV (DD-r²SCAN and r²SCAN). Each charge's start came from a search of many sites, shapes and spins in r²SCAN and HSE06, on an earlier build. HSE06 relaxed those starts. To find two states that a downhill path joins, one charge's structure is then given the other charge and relaxed. Each method relaxed both states at those spins, and followed each along the line through the minima, with closed shells kept unpolarised. Lower electronic states were searched for at both minima's structures, and not at the other points. The points take a looser SCF tolerance than the default, which moved a test's energy by under 0.2 meV. Where the carrier leaves its orbital on the defect, the difference of the two curves is extended as a straight line. Levels have Kumagai and Oba's correction (Phys. Rev. B 89, 195205), and count from that method's own band edges. The ions beyond the cell are added, as a second vibration that a point charge displaces, to the relaxation energies, Huang–Rhys factors, light, barriers and cross-sections. Cross-sections follow Alkauskas, Yan and Van de Walle (Phys. Rev. B 90, 075202), on each method's anharmonic curves. All take HSE06's electron–phonon coupling with the bands within 26 meV of the edge, uncorrected for the cell's charge, and a point charge's Sommerfeld factor at HSE06's harmonic mean mass. That analysis is by our own code. There is no spin–orbit coupling, dispersion term, vibrational entropy or narrowing of the gap by vibrations.", "lab_check": {"result": "This kind missed most of the marks that were set before it was compared with measurements. Only its levels passed. The figures are HSE06's, mostly for Si, Ge and GaN, and no gate oxide or silicon nitride was checked.", "levels": "Passed in HSE06 and DD-r²SCAN, and missed in the other two. 55 of 57 were found, and missed by 0.13 eV on average (10% of the gap), and by up to 0.67. DD-r²SCAN's missed by 0.13, HISS's by 0.18 and r²SCAN's by 0.28. Differences within a host missed by 0.14 eV, which is 90% of their mean size, though those over 0.2 eV had the right sign in 93% of pairs. The only three in oxides (Ga₂O₃ and ZnO) were all about 0.4 eV too shallow (34 to 71% of their depth). HSE06's gaps of GaN and AlN are 8% too narrow, and the other hybrids' 5 to 16% too wide. Oxides' gaps may be further off.", "relaxation_energies": "Missed. 20 were too large by 0.17 eV on average (53% of the measured mean), as an offset and not a factor, and the other hybrids' were larger still. In GaN about 0.07 eV of that comes from how the measured ones are defined. Changes within a host were good to 28%, and those over 0.1 eV had the right sign in 96% of pairs. Ten phonon energies were 37% too low, largely as they leave out the ions beyond the cell.", "light": "Missed. All 16 energies were too low, by 0.45 eV on average (17%; DD-r²SCAN's missed by 12% and HISS's by 11%) and by up to 1.3 in ZnO, though changes over 0.2 eV within a host all had the right sign. Ten widths in GaN were within 11% on average, but their order was unreliable.", "cross_sections": "Missed badly. 30 of 44 got a value. The 16 that release under three times their relaxation energy were off by a median factor of 10, and by up to 10⁵. The other 14 were off by a median factor of about 6,000, and by up to 10¹⁰ or more, nearly all too low, as were all 7 at attractive centres.", "barriers": "Missed. The cross-sections' own had a value for only 11, which missed by 0.02 eV on average, or as much as their size. Of the 16 classical barriers on the curves, 8 were under 0.1 eV, and the rest were 0.12 to 2.3 eV. So a high barrier or a small cross-section here doesn't show that the real capture is slow."}, "known_error": "A random sample, of 69 levels of 25 defects, was repeated in HSE06 in a cell about twice as large, at one k-point. In gaps over 2 eV the levels moved by 0.3% of the gap on average, the relaxation energies by 1.5% of their mean and the barriers by 5% of theirs. In narrower gaps those were 1.3%, 7% and 27%, the last mostly in a few cases. Cross-sections typically moved under twofold, but at worst by over 10⁵ (in Ge). By the later, fuller set of those repeats, about one in nine distances between the minima, and one in seven Huang–Rhys factors, moved by 10% or more. Searching 26 crossings in all coordinates changed their barriers by about 20% of their mean, and lowered 5 by over 0.1 eV. In a small cell, VASP's HSE06 repeated 172 sums of the two relaxation energies to 0.3% of their mean in the wider gaps, and to 0.5% in the narrower. In one more it ended in another electronic state, and was 55% higher. A barrier that rests on an extended curve is rough. Searching 61 defects again, with three times the random moves, found a lower state at 7 of their 183 stable charges (4%).", "definitions": "Q is the mass-weighted distance along the straight line from the higher charge's minimum (x = 0) to the lower's (x = 1). A charge's relaxation energy is its energy at the other's structure above its own minimum. Its phonon energy is from the cell's curvature along Q about that minimum, and its Huang–Rhys factor counts the phonons in its relaxation. A barrier on the curves is the least classical energy at which the two states meet, with the carrier at its band's edge. Tunnelling or a crossing off the line can make a real activation energy far lower, and a repulsive centre's field adds to it. Marcus's is (released − λ)²/4λ, for the mean relaxation energy λ, where the two are within twofold. A capture is inverted if it releases more than the final charge's relaxation energy. Light's energies are vertical ones, between the level and that band's edge. They're given where they lie in the gap and both charges keep the carrier on the defect, and don't show that it glows. A width is at half height, for a Gaussian. It takes one vibration along the line for all those in the cell, and so is narrower than they would give wherever soft and stiff ones both take part. A cross-section is for direct capture by many phonons alone, into one final structure, and is the coefficient over √(3kT/m), with the density-of-states mass. It leaves out capture through excited or hydrogen-like states, other vibrations, Auger capture and light, so a real one can be far larger. The carrier is taken to be in its band, though many oxides trap holes by themselves. A host's atom between the sites, with an empty site beside it, has sometimes just swung aside by about 1 Å, with its bonds whole. A small v is a vacancy.", "notes_with_values_in_HSE06_unless_they_name_another_method": ["Some of these results are doubtful; see the notes after them."], "band_gap_eV": {"HSE06": 8.11, "DD-r²SCAN": 10.15, "HISS": 9.45, "r²SCAN": 7.15}, "level_above_valence_band_eV": {"HSE06": 2.12, "DD-r²SCAN": 2.98, "HISS": 2.66, "r²SCAN": 1.11}, "distance_between_the_minima_u½Å": {"HSE06": 3.64, "DD-r²SCAN": 3.6, "HISS": 3.63, "r²SCAN": 3.55}, "longest_move_of_an_atom_Å": {"HSE06": 0.52, "DD-r²SCAN": 0.51, "HISS": 0.52, "r²SCAN": 0.5}, "part_of_each_relaxation_energy_from_ions_beyond_the_cell_eV": 0.39, "states": [{"charge": 3, "net_spin_μB": 0, "structure_in_HSE06": "One C lies between the sites, with 2 O at 1.51 to 1.56 Å and 3 Al at 2.04 to 2.16 Å. One Zr lies on a 6-fold site of Al, with 5 O at 1.92 to 2.17 Å and 1 C at 2.99 Å. A 4-fold site of O is empty, 1.01 Å from the C and 2.10 Å from the Zr. Those two atoms are 2.99 Å apart. Of the host's other atoms, these have drawn apart: Al–O from 1.97 to 2.66 Å.", "relaxation_energy_eV": {"HSE06": 2.15, "DD-r²SCAN": 2.29, "HISS": 2.34, "r²SCAN": 1.79}, "phonon_energy_meV": {"HSE06": 64, "DD-r²SCAN": 66, "HISS": 69, "r²SCAN": 56}, "Huang_Rhys_factor": {"HSE06": 31.0, "DD-r²SCAN": 32.0, "HISS": 32.0, "r²SCAN": 29.0}}, {"charge": 2, "net_spin_μB": 1, "structure_in_HSE06": "One C lies 0.60 Å from a 4-fold site of O, with 1 O at 1.50 Å, 3 Al at 2.00 to 2.15 Å and 1 Zr at 2.35 Å. One Zr lies on a 6-fold site of Al, with 5 O at 1.97 to 2.20 Å and 1 C at 2.35 Å. Those two atoms are 2.35 Å apart. Of the host's other atoms, these have drawn apart: Al–O from 1.97 to 2.81 Å.", "relaxation_energy_eV": {"HSE06": 3.73, "DD-r²SCAN": 3.98, "HISS": 3.95, "r²SCAN": 3.68}, "phonon_energy_meV": {"HSE06": 54, "DD-r²SCAN": 56, "HISS": 56, "r²SCAN": 53}, "Huang_Rhys_factor": {"HSE06": 66.0, "DD-r²SCAN": 68.0, "HISS": 67.0, "r²SCAN": 65.0}}], "electron_capture": {"reaction": "C_O–Zr_Al(+3) + e⁻ → C_O–Zr_Al(+2)", "centre": "attractive", "energy_released_eV": {"HSE06": 6.0, "DD-r²SCAN": 7.17, "HISS": 6.79, "r²SCAN": 6.04}, "barrier_rests_on_an_extended_curve_in": "DD-r²SCAN and HISS", "barrier_on_the_curves_eV": {"HSE06": "not found, as the level stops moving"}, "Marcus's_barrier_eV": {"HSE06": 0.8, "DD-r²SCAN": 1.3, "HISS": 1.05}, "emitted_light_eV": {"HSE06": 2.27, "DD-r²SCAN": 3.19, "HISS": 2.83, "r²SCAN": 2.35}, "its_width_at_0_K_eV": {"HSE06": 0.63, "r²SCAN": 0.72}, "absorbed_light_that_frees_the_carrier_eV": {"DD-r²SCAN": 9.46, "HISS": 9.13}, "doubts_on_the_cross_section": "An attractive centre often captures much faster through its hydrogen-like states.", "direct_multiphonon_cross_section_at_300_K_cm²": {"DD-r²SCAN": 9.6e-21, "HISS": 5.1e-19, "r²SCAN": 1e-22}, "its_range_among_the_hybrids_in_decades": 1.7, "in_HSE06": {"coupling_eV_per_u½Å": 0.03, "coupling_taken_at": "C_O–Zr_Al(+2)", "Sommerfeld_factor_at_300_K": 30.0}}, "hole_capture": {"reaction": "C_O–Zr_Al(+2) + h⁺ → C_O–Zr_Al(+3)", "centre": "repulsive", "energy_released_eV": {"HSE06": 2.12, "DD-r²SCAN": 2.98, "HISS": 2.66, "r²SCAN": 1.11}, "barrier_on_the_curves_eV": {"HSE06": 0.0, "HISS": 0.03}, "Marcus's_barrier_eV": {"HSE06": 0.06, "DD-r²SCAN": 0.0, "HISS": 0.02}, "emitted_light_eV": {"DD-r²SCAN": 0.69, "HISS": 0.32}, "absorbed_light_that_frees_the_carrier_eV": {"HSE06": 5.84, "DD-r²SCAN": 6.96, "HISS": 6.61, "r²SCAN": 4.8}, "doubts_on_the_cross_section": "The coupling along the line is very weak, as it is where symmetry forbids it, so other vibrations, or a band just past the edge, may carry the capture. A point charge overstates the repulsion of so heavy or weakly screened a carrier.", "direct_multiphonon_cross_section_at_300_K_cm²": {"HSE06": 2.1e-22, "DD-r²SCAN": 1.3e-23, "HISS": 1e-22, "r²SCAN": 3.9e-24}, "its_range_among_the_hybrids_in_decades": 1.2, "in_HSE06": {"coupling_eV_per_u½Å": 0.001, "coupling_taken_at": "C_O–Zr_Al(+3)", "Sommerfeld_factor_at_300_K": 5.9e-06, "coefficient_at_300_K_cm³_per_s": 1.7e-15, "cross_section_cm²": {"150 K": 5.9e-24, "450 K": 1.1e-21}, "its_activation_energy_near_300_K_eV": 0.11}}, "agreement_between_methods": {"the_level_lies": {"in the gap's lower half": "HSE06, DD-r²SCAN, HISS and r²SCAN"}, "the_lower_barrier_on_the_curves_is": {"the hole's": "DD-r²SCAN, HISS and r²SCAN"}, "the_electron's_capture_is": {"inverted": "HSE06, DD-r²SCAN, HISS and r²SCAN"}, "the_hole's_capture_is": {"not inverted": "HSE06 and r²SCAN", "inverted": "DD-r²SCAN and HISS"}, "range_of_λ_among_the_hybrids_as_percent_of_its_mean": 7}, "atoms_in_HSE06": {"orbital_that_takes_the_carrier": "By Löwdin's projections at x = 0.4 and one k-point, which can make like atoms differ, it has 47% on C1 (mostly p), 18% on O2 (mostly p) and 14% on Zr1 (mostly d), and 0% on the half of the atoms that is furthest from the defect.", "bonds_and_near_distances_that_change_most_Å_from_+3_to_+2": ["O2–C1 1.558 → 2.504", "C1–Zr1 2.994 → 2.348", "Al5–O2 2.455 → 2.003", "Al3–C1 2.158 → 2.032", "Al4–O2 1.968 → 1.854", "Al3–O6 2.130 → 2.242"], "columns": "atom | place at x = 0, in Å from the defect's middle | move to x = 1, in Å | moments at x = 0 and 1, in μB | Bader charges likewise", "nearest_atoms": ["C1 | -0.65 0.50 1.03 | 0.23 -0.28 -0.37 | 0.00 0.52 | -0.51 -1.01", "Zr1 | 0.68 -0.90 -1.26 | -0.07 0.05 0.10 | 0.00 0.10 | 2.67 2.64", "O1 | -0.87 -0.62 2.01 | 0.04 0.07 -0.14 | 0.00 0.06 | -1.44 -1.43", "O2 | -0.85 1.65 2.06 | 0.10 0.31 0.38 | 0.00 0.06 | -1.43 -1.69", "O3 | 1.53 -2.47 -1.98 | -0.04 0.03 0.02 | 0.00 0.01 | -1.54 -1.57", "O4 | -1.16 -0.77 -1.93 | -0.01 -0.03 -0.09 | 0.00 0.00 | -1.57 -1.59", "O5 | 1.68 0.68 -1.90 | 0.00 -0.03 -0.02 | 0.00 0.00 | -1.58 -1.59", "Al1 | 0.84 1.98 1.13 | -0.10 -0.03 0.04 | 0.00 0.05 | 2.56 2.56", "Al2 | -1.94 0.57 -0.55 | 0.02 -0.03 -0.07 | 0.00 0.03 | 2.55 2.56", "O6 | -0.01 -2.12 0.27 | 0.00 -0.12 -0.01 | 0.00 0.04 | -1.60 -1.59", "Al3 | 0.94 -0.82 1.66 | 0.07 0.00 0.00 | 0.00 0.03 | 2.57 2.57", "O7 | 2.19 -0.79 0.29 | 0.06 -0.06 0.00 | 0.00 0.01 | -1.66 -1.67", "Al4 | -1.75 3.29 1.45 | 0.06 -0.01 0.10 | 0.00 0.01 | 2.59 2.59", "Al5 | 0.83 1.86 3.84 | -0.09 0.04 -0.06 | 0.00 0.00 | 2.58 2.59"]}, "curves_in_HSE06": {"columns": "x | Q in u½Å | the cell's energy in eV above its own minimum, of C_O–Zr_Al(+3) | of C_O–Zr_Al(+2). Brackets mark a point that the curve leaves out, as one charge's electrons are changing their state there or before it, and a dash one that wasn't obtained.", "points": ["-0.43 | -1.58 | 2.684 | 6.734", "-0.35 | -1.28 | 1.462 | 5.420", "-0.26 | -0.93 | 0.620 | 4.464", "-0.21 | -0.75 | 0.359 | 4.135", "0.00 | 0.00 | 0.000 | 3.330", "0.20 | 0.73 | 0.159 | 2.477", "0.40 | 1.46 | 0.472 | 1.462", "0.60 | 2.18 | 0.836 | 0.666", "0.80 | 2.91 | 1.247 | 0.172", "1.00 | 3.64 | 1.751 | 0.000", "1.18 | 4.30 | 2.359 | 0.159", "1.35 | 4.91 | 3.128 | 0.623", "1.51 | 5.51 | 4.148 | 1.429", "1.67 | 6.09 | 5.503 | 2.636"]}, "host_crystal": {"primitive_cell_Å": ["-4.7596 0.0000 0.0000", "2.3798 -4.1219 0.0000", "-2.3798 1.3740 4.3321"], "supercell_matrix": [[-2, -3, -1], [0, 2, -1], [3, 0, -1]], "nearest_image_Å": 12.7, "means_over_directions_in_r²SCAN": {"optical_permittivity": 3.1, "static_permittivity": 10.1, "mean_longitudinal_optical_phonon_meV": 108}, "masses_of_one_band_and_valley_in_HSE06": {"electron": {"density_of_states": 0.38, "harmonic_mean": 0.38}, "hole": {"density_of_states": 2.1, "harmonic_mean": 0.9}}}, "notes_on_the_results": {"notes_with_values_in_HSE06_unless_they_name_another_method": ["This C_O–Zr_Al(+3) lies 0.34 eV above the lowest that was found at that charge, and so is metastable. The level between the two charges' lowest states is at 2.46 eV from the valence band's edge.", "In C_O–Zr_Al(+3), C has left its site.", "The search for starts, in HSE06 or r²SCAN, met a state well under its own lowest C_O–Zr_Al(+3), at this charge or another, in which the host had rearranged further or another defect had formed. That state wasn't taken as a start.", "At the other charge's structure C_O–Zr_Al(+3) has a lower electronic state than the one whose values are given: by 0.18 eV in HSE06 (net spin 0 μB), 0.36 eV in DD-r²SCAN (net spin 0 μB), 0.26 eV in HISS (net spin 0 μB) and 0.20 eV in r²SCAN (net spin 2 μB).", "The search for starts, in HSE06 or r²SCAN, met a state well under its own lowest C_O–Zr_Al(+2), at this charge or another, in which the host had rearranged further or another defect had formed. That state wasn't taken as a start.", "In the search for starts this pair at +3 lay above its separated parts at every Fermi level, so there it isn't bound, and would last only while they can't move.", "In HSE06 the level stops moving along the line before it reaches the conduction band. An excited state, which an extended curve may follow, or other motions could still take it there, so this doesn't show that electrons are captured slowly.", "In HSE06 the carrier moves to other atoms on the way to the conduction band, and the curves follow it. Its first orbital might still reach the band.", "In DD-r²SCAN and HISS the carrier changes its orbital on the defect between the minima. The curves keep to one orbital, so barriers beyond that change are less sure.", "In r²SCAN the carrier moves to other atoms on the way to the conduction band, and the curves follow it. Its first orbital might give a lower barrier."]}, "run_times": ["HSE06 relaxation and search for lower electronic states in our DFT code, 4 runs (190 atoms): 20 to 30 s each on one H100.", "HSE06 in our DFT code: both charges' relaxations, the points of both curves, and the searches for lower electronic states (190 atoms): 178 s on one H100.", "HSE06 relaxation of the perfect supercell, and band edges in the primitive cell, in our DFT code (190 atoms): 22 s on one H200.", "HSE06 electron–phonon couplings with the band edges in our DFT code (190 atoms): 104 s on one H100.", "DD-r²SCAN in our DFT code: both charges' relaxations, the points of both curves, and the searches for lower electronic states (190 atoms): 336 s on one H100.", "DD-r²SCAN relaxation of the perfect supercell, and band edges in the primitive cell, in our DFT code (190 atoms): 14 s on one H200.", "HISS in our DFT code: both charges' relaxations, the points of both curves, and the searches for lower electronic states (190 atoms): 254 s on one H100.", "HISS relaxation of the perfect supercell, and band edges in the primitive cell, in our DFT code (190 atoms): 28 s on one H200.", "r²SCAN in our DFT code: both charges' relaxations, the points of both curves, and the searches for lower electronic states (190 atoms): 892 s on 32 vCPUs (Intel Xeon Platinum 8488C).", "r²SCAN relaxation of the perfect supercell, and band edges in the primitive cell, in our DFT code (190 atoms): 12 s on 32 vCPUs (AMD EPYC)."]}